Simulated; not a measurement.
{"formula": "Y2Pd2In", "space_group": "Cmmm", "property": "electric field gradients and quadrupole couplings", "method": {"name": "r²SCAN", "program": "our DFT code", "known_error": "In our tests on 74 crystals, 83 quadrupole couplings of various elements lay typically 10% from the measured ones, and within 25% four times in five, though small ones can be far off."}, "notes": ["The gradients are for atoms at rest. Vzz is the tensor's principal value of largest size. A coupling is the size of eQVzz/h, for the isotope's tabulated quadrupole moment Q (Stone, IAEA, INDC(NDS)-0833, 2021).", "Spin–orbit coupling is left out, which can move the gradients at and beside In. In our tests it moved some heavy elements' by next to nothing, and Bi's in Bi₂Se₃ by over half.", "The gradient at Pd is what is left of large parts that cancel. In our repeats of gradients over 0.3 × 10²¹ V/m² that passed our other checks, our DFT code's and VASP's sizes differed by over a quarter at 3 of 36 sites of Pd and 12 of 55 of Pt."], "caution": "Some of these results are doubtful; see the notes after them.", "values": {"sites": {"Y": {"Vzz_1e21_V_per_m2": 1.91, "asymmetry": 0.62}, "Pd": {"Vzz_1e21_V_per_m2": -14.6, "asymmetry": 0.88, "isotope": "105Pd", "quadrupole_coupling_size_MHz": 233, "highest_NQR_line_MHz": 62.8}, "In": {"Vzz_1e21_V_per_m2": -16.4, "asymmetry": 0.31, "Vzz_axis": "along b (towards a neighbouring Pd)", "isotope": "115In", "quadrupole_coupling_size_MHz": 306, "highest_NQR_line_MHz": 50.6}}}, "structure": {"cell": {"a": 4.134, "b": 14.85, "c": 3.668}, "sites": [["Y", "4i", 0, 0.1341, 0], ["Pd", "4j", 0, 0.3112, 0.5], ["In", "2c", 0.5, 0, 0.5]], "relaxed_in": "r²SCAN", "starting_structure": "a calculated one from the Alexandria database"}, "ground_state": {"method": "r²SCAN", "program": "our DFT code", "energy_above_hull_meV_per_atom": 26, "magnetic_order": "none"}, "notes_on_the_results": {"notes": ["By Löwdin's projections, In's p orbital along the axis of Vzz holds 0.93 electrons, and the two across it 0.76 each on average. These counts move charge from anions to cations, so they compare only between sites with like neighbours, and to about 0.03 electron. In our tests an imbalance of under 0.2 electron followed the gradient poorly.", "At Y and Pd, a coarser mesh of k-points may change the gradient by up to a quarter, or by 0.04 × 10²¹ V/m² where it is small.", "Where the asymmetry is near 1, Vzz's sign and axis say little.", "The remaining notes are on the crystal's structure and ground state.", "The crystal lies 26 meV per atom above another structure of this formula, one from the Materials Project in space group P4/mbm."]}, "run_times": {"this_property": ["Our DFT code, r²SCAN single point with electric field gradients (5 atoms, 3,528 k-points): 10 s on 16 vCPUs (AMD EPYC).", "Our DFT code, r²SCAN single point with electric field gradients (5 atoms, 1,650 k-points): 31 s on 4 vCPUs (Intel Xeon).", "Our DFT code, r²SCAN single point (5 atoms, 768 k-points): 18 s on 4 vCPUs (AMD EPYC).", "Together these used 5.9 vCPU-minutes."]}}